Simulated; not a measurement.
{"formula": "LiCoC4O4", "space_group": "P-43m", "property": "phonon spectrum", "method": {"name": "harmonic phonons by finite displacements in r²SCAN", "program": "The DFT code for the forces and phonopy 4.13 for the interpolation, with our own scripts for the force constants and sums", "known_error": "In our tests of r²SCAN on insulators without moments, the highest optical frequency at Γ, without any longitudinal shift, was typically 1.3% from the measured one (91 crystals) and the entropy at 298 K 1.2% (62), with nine in ten within about 6 and 4%, but one soft polar mode was 30% too low."}, "notes": ["The force constants are from frozen waves at 10 distinct wavevectors, on a superlattice that is at least 22 Å across.", "The LO–TO splitting is from Born charges and ε∞ found by perturbation theory with r²SCAN.", "The sums over the modes are given whether or not the crystal survives to each temperature, and leave out anharmonicity and thermal expansion.", "An instability between the calculated wavevectors could be missed, as could a weak one to a uniform strain.", "The Debye temperature is that of a Debye spectrum with the same mean frequency, and can lie far from the usual one, which rests on the sound waves.", "The dispersion's lines are in the reciprocal axes of the conventional cell, and run from Γ up to the wave that doubles the primitive cell. At ζ = 0 the longitudinal modes have their shift for that direction.", "Wavevectors q are in the reciprocal axes of the conventional cell.", "The remaining notes are on the crystal's structure and ground state.", "The gap in r²SCAN is typically 20 to 30% too narrow, by our tests."], "caution": "Some of these results are doubtful; see the notes after them.", "structure": {"cell": {"a": 5.56}, "sites": [["Li", "1a", 0, 0, 0], ["Co", "1b", 0.5, 0.5, 0.5], ["C", "4e", 0.3202, 0.3202, 0.3202], ["O", "4e", 0.1994, 0.1994, 0.1994]], "relaxed_in": "r²SCAN", "starting_structure": "a calculated one from the Materials Project"}, "values": {"has_imaginary_modes": null, "highest_frequency_cm-1": 2064, "optical_frequencies_at_gamma_cm-1": [21, 21, 21, 99, 99, 129, 129, 129, 347, 347, 347, 373, 373, 373, 526, 560, 560, 567, 567, 567, 638, 638, 638, 1903, 1903, 1903, 2052], "frequencies_at_zone_boundary_cm-1": {"X": [8, 8, 69, 69, 73, 73, 87, 88, 88, 98, 133, 346, 346, 350, 376, 376, 384, 553, 559, 569, 569, 572, 576, 636, 636, 636, 1904, 1904, 1993, 2051], "R": [11, 11, 11, 27, 27, 27, 103, 103, 118, 118, 118, 346, 346, 346, 376, 376, 376, 526, 551, 551, 576, 576, 576, 641, 641, 641, 1924, 1924, 1924, 2064], "M": [16, 16, 71, 74, 78, 78, 84, 84, 86, 96, 133, 346, 347, 347, 353, 377, 377, 551, 556, 559, 570, 575, 575, 622, 646, 646, 1924, 1924, 1968, 2053]}, "dispersion_cm-1": {"(ζ, 0, 0)": {"ζ = 0": [0, 0, 0, 21, 21, 21, 99, 99, 129, 129, 130, 347, 347, 347, 373, 373, 421, 526, 560, 560, 567, 567, 590, 638, 638, 640, 1903, 1903, 1993, 2052], "ζ = 1/4": [11, 11, 41, 43, 43, 61, 90, 98, 115, 115, 130, 347, 347, 348, 375, 375, 402, 543, 560, 560, 568, 568, 587, 637, 637, 638, 1904, 1904, 1993, 2051], "ζ = 1/2": [8, 8, 69, 69, 73, 73, 87, 88, 88, 98, 133, 346, 346, 350, 376, 376, 384, 553, 559, 569, 569, 572, 576, 636, 636, 636, 1904, 1904, 1993, 2051]}, "(ζ, ζ, 0)": {"ζ = 0": [0, 0, 0, 21, 21, 21, 99, 99, 129, 129, 130, 347, 347, 347, 373, 373, 421, 526, 560, 560, 567, 567, 590, 638, 638, 640, 1903, 1903, 1993, 2052], "ζ = 1/4": [13, 39, 41, 46, 53, 77, 88, 94, 111, 113, 123, 346, 347, 348, 372, 375, 385, 549, 555, 559, 569, 572, 583, 630, 641, 642, 1907, 1913, 1987, 2052], "ζ = 1/2": [16, 16, 71, 74, 78, 78, 84, 84, 86, 96, 133, 346, 347, 347, 353, 377, 377, 551, 556, 559, 570, 575, 575, 622, 646, 646, 1924, 1924, 1968, 2053]}, "(ζ, ζ, ζ)": {"ζ = 0": [0, 0, 0, 21, 21, 21, 99, 99, 129, 129, 130, 347, 347, 347, 373, 373, 421, 526, 560, 560, 567, 567, 590, 638, 638, 640, 1903, 1903, 1993, 2052], "ζ = 1/4": [9, 9, 25, 73, 73, 77, 77, 88, 114, 114, 115, 346, 347, 347, 373, 376, 376, 549, 555, 555, 573, 573, 577, 636, 640, 640, 1914, 1914, 1976, 2055], "ζ = 1/2": [11, 11, 11, 27, 27, 27, 103, 103, 118, 118, 118, 346, 346, 346, 376, 376, 376, 526, 551, 551, 576, 576, 576, 641, 641, 641, 1924, 1924, 1924, 2064]}}, "density_of_states": {"bin_width_cm-1": 200, "percent_of_modes": [37, 20, 20, 10, 0, 0, 0, 0, 0, 10, 3]}, "mean_frequency_cm-1": 537, "mean_frequency_by_element_cm-1": {"Li": 390, "Co": 319, "C": 732, "O": 433}, "debye_temperature_of_the_mean_frequency_K": 1031, "widest_gap_cm-1": 1257, "branch_groups": [{"branches": 11, "range_cm-1": [0, 133], "kinetic_energy_percent": {"O": 67, "C": 18, "Co": 14}}, {"branches": 6, "range_cm-1": [345, 421], "kinetic_energy_percent": {"Li": 41, "C": 40, "O": 14}}, {"branches": 6, "range_cm-1": [525, 590], "kinetic_energy_percent": {"C": 73, "O": 23}}, {"branches": 3, "range_cm-1": [622, 646], "kinetic_energy_percent": {"Co": 38, "O": 29, "C": 28}}, {"branches": 3, "range_cm-1": [1903, 1993], "kinetic_energy_percent": {"C": 61, "O": 39}}, {"branches": 1, "range_cm-1": [2051, 2064], "kinetic_energy_percent": {"C": 62, "O": 38}}], "zero_point_energy_meV_per_atom": 99.9, "vibrational_free_energy_meV_per_atom": {"50 K": 99, "100 K": 94, "200 K": 78, "298 K": 56, "600 K": -45, "1000 K": -229}, "vibrational_entropy_J_per_K_mol_atoms": {"50 K": 5.7, "100 K": 11.1, "200 K": 18.9, "298 K": 25.0, "600 K": 38.3, "1000 K": 49.5}, "isochoric_heat_capacity_J_per_K_mol_atoms": {"50 K": 6.3, "100 K": 9.1, "200 K": 13.8, "298 K": 16.9, "600 K": 20.8, "1000 K": 22.8}, "isochoric_specific_heat_at_298_K_J_per_g_K": 0.952, "mean_on_site_force_constant_N_per_m": {"Li": 67, "Co": 607, "C": 681, "O": 540}, "rms_displacement_along_one_axis_at_298_K_Å": null, "rms_displacement_along_one_axis_at_0_K_Å": null}, "ground_state": {"method": "r²SCAN", "program": "dft", "energy_above_hull_meV_per_atom": 338, "magnetic_order": "none"}, "notes_on_the_results": {"notes": ["No mode is imaginary at the wavevectors that were calculated. Between them the interpolation dips to 10i cm⁻¹ in a few modes, which is probably its own error. Calculated directly at q = (1/8, 1/8, 0), where it gave 10i, the lowest mode is 10 cm⁻¹.", "The mode of 8 cm⁻¹ at X is within the calculation's noise of zero, and so might be imaginary.", "The optical frequencies at Γ are without the shift of the longitudinal modes, which takes none above the highest.", "The zone's boundary is listed only where a wave doubles the cell. The softest mode there has 50% of its kinetic energy on O, 25% on C and 22% on Co, and moves the atoms mostly across the wavevector. O moves furthest.", "The displacements are unsettled and may be far off, and the sums at 50 to 200 K are less sure than the rest, since they rest on the longest waves, which the interpolation makes too soft."]}, "run_times": {"this_property": ["r²SCAN single point, 19 runs: from 11 s (10 atoms, 4×4×4 k-mesh) to 36 s (20 atoms, 32 k-points) on 4 vCPUs (Intel Xeon), summing to 8.1 min.", "r²SCAN single point, 53 runs: from 11 s (40 atoms, 16 k-points) to 57 s (80 atoms, 12 k-points) on 16 vCPUs (Intel Xeon), summing to 20 min.", "r²SCAN DFPT permittivity and Born charges with their ground state (10 atoms, 54 k-points, further k-points of its own for the field's response): 7 s on 4 vCPUs (AMD EPYC 9R45).", "phonopy, phonon spectrum and thermal properties from given force constants (10 atoms): 2 s on 4 vCPUs (Intel Xeon).", "phonopy, phonon density of states from given force constants (10 atoms): 2 s on 4 vCPUs (Intel Xeon).", "phonopy, phonon dispersion from given force constants (10 atoms): 2 s on 4 vCPUs (Intel Xeon).", "Together these used 5.9 vCPU-hours."]}}